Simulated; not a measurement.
{"formula": "Ca3Pd2Au7", "space_group": "R-3m", "property": "Bader charges", "method": {"name": "r²SCAN, with Bader's analysis of the density", "program": "our DFT code", "known_error": "In our tests on over 100 crystals, our DFT code's and VASP's mean charges of an element differed by 0.01 e in the median, and by about 0.3 e at most, in perchlorates, where our DFT code's match a calculation with all the electrons."}, "notes": ["Sites are numbered by element in the order of the structure's list, and are given only where an element's atoms differ by 0.05 e or more.", "A Bader charge is not an oxidation state: in a salt it's usually smaller, and in an alloy it also counts how the atoms share the space.", "Our own script averages the atoms' charges, and gives any maximum of the density on a bond between two like atoms of a non-metal or metalloid to those atoms.", "Electrons between the atoms, as in an electride, count as an atom's unless the density has a maximum there.", "The values leave out spin–orbit coupling."], "values": {"mean_charges_e": {"Ca": 1.45, "Pd": -0.27, "Au": -0.55}, "charges_of_unlike_sites_e": {"Au1": -0.66, "Au2": -0.53}, "mean_basin_volumes_Å3": {"Ca": 14.3, "Pd": 19.5, "Au": 23.1}}, "structure": {"cell": {"a": 5.539, "c": 27.481}, "sites": [["Ca", "3a", 0, 0, 0], ["Ca", "6c", 0, 0, 0.1395], ["Pd", "6c", 0, 0, 0.333], ["Au", "3b", 0, 0, 0.5], ["Au", "18h", 0.165, 0.835, 0.2503]], "relaxed_in": "r²SCAN", "starting_structure": "a calculated one from the Alexandria database"}, "ground_state": {"method": "r²SCAN", "program": "our DFT code", "energy_above_hull_meV_per_atom": 42, "magnetic_order": "none"}, "run_times": {"this_property": ["Our DFT code, r²SCAN single point with Bader charges (12 atoms, 392 k-points): 47 s on 4 vCPUs (Intel Xeon)."]}}